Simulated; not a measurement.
{"material": "amorphous SiO₂/largely crystalline HfO₂ with an oxide layer of Ca, at 3.6×10¹⁴ cations/cm²", "family": "thinner and thicker dipole layers between amorphous silica and largely crystalline hafnia", "design": {"dopant": "Ca", "codopant": null, "share": 50, "cations": 4}, "added_cations_1e14_per_cm2": {"Ca": 3.63}, "method": "Learned potentials made this structure. NEP89 quenched the two films, and PET-MAD relaxed them, and then, with every mass set to 25 u, melted the middle of the stack at 5000 K, held it at 3200 K for 4.5 ps, cooled it to 1400 K in 9 ps and then to 100 K, and relaxed it. r²SCAN at 500 eV (PAW, Γ point, dipole correction) then relaxed it for up to 12 steps, towards 0.12 eV/Å. Atoms tagged 0 stayed where the potentials put them, and those tagged 2 moved as one body. The undoped stacks' and crystalline oxides' values were calculated beforehand in the DFT code, with the same PAW files. A threshold shift is the vacuum step of a blank, which is the same stack with a layer of HfO₂, less this stack's. The blank's layer has as many cations as this one. What HSE06 adds to the blank is taken from a blank with eight. No cell was tested for whether bonds still join the silica to the hafnia.", "check_against_measurements": "At this dose the method failed its check. With La, Al and Y, mean shifts from the blank were 0.165 V off, where predicting no shift gives 0.166, though the three came out in the measured order. From the stack with no layer, which wasn't the check's zero, they were 0.05 V off. The measured values were interpolated or scaled from other doses, and the other elements and quantities are unchecked at this one. No measured shift was compared for Ca.", "limits": "There is no silicon channel, gate metal or fixed charge, and the layer was put at the interface by hand. The potentials have no explicit long-range electrostatics. PET-MAD's energies favour large dipoles more than r²SCAN's do, so it probably exaggerates differences between layers. The slab's free faces can set its gap. The melt's height is fixed by an assumed volume for each oxide, which the added thickness mostly repeats.", "note": "This is one small glass. Its step scatters from glass to glass by 0.6 to 1.2 V, depending on the layer, so only the mean of many is a prediction. A state's shares are as the DFT code divides it among the atoms, and another division would give other shares.", "zero_of_the_shifts": "The blank only adds HfO₂ to HfO₂, which should shift nothing, yet its vacuum step lies 0.21 ± 0.05 V from that of the stack with no layer, for an unknown cause. So the zero of these shifts is unsure by about that much, and those from the blank were mostly more negative than the measured ones.", "threshold_shift_of_all_cells_V": {"mean": -0.455, "standard_error": 0.08, "cells": 128, "mean_from_the_stack_with_no_layer": -0.241}, "r2SCAN": {"vacuum_step_hafnia_less_silica_eV": -1.877, "slab_gap_eV": 3.487, "highest_filled_state_shares": {"Si": 0.03, "O": 0.95, "Hf": 0.0, "Ca": 0.02}, "lowest_empty_state_shares": {"Si": 0.0, "O": 0.41, "Hf": 0.59, "Ca": 0.0}, "threshold_shift_V": 0.134, "largest_force_left_eV_per_angstrom": 0.105, "dopants": {"Ca": {"effective_coordination_number": 4.34, "oxygen_bond_angstrom": 2.295, "share_of_its_oxygens_on_Si": 0.6, "share_of_its_oxygens_on_Hf": 0.53}}, "Si_O_Si_bridges": 41, "oxygens_on_one_Si": 13, "O_O_bonds": 0}, "structure_from_the_learned_potentials": {"cell_angstrom": [10.5, 10.5, 28.0], "elements": "Si O O O O O O Si O Si O O Si O Si Si O O O O O O O Si O Si Si Si O Si O O Si O Si O O O Si Si O O O O O O Si Si O O O O O O Si Si O O O O O Si Si O O O O Si O Si O Si O Hf Hf O Hf Hf Hf O O Hf Hf O O Hf Hf O Hf O O O O O O O Hf O Hf Hf O O O Hf O O O O O O Hf O O Hf O O O Hf O O O Hf O O O Hf O Hf O O O O O O O Hf Hf O Hf Hf O O O O O O Ca O O Ca Ca Ca", "tags": "00010101010100010110011010101001110000010110100111100011001011001011111012222121222122121121212221111221221122111111122222211221112121211221211111111111", "positions_angstrom": [[4.192, 7.309, 6.448], [10.113, 2.678, 7.124], [5.676, 0.878, 5.326], [4.171, 7.813, 12.745], [7.445, 2.252, 6.831], [4.106, 5.463, 13.851], [2.158, 2.069, 6.602], [9.872, 8.627, 11.353], [2.629, 6.923, 6.22], [10.252, 1.327, 11.781], [1.363, 6.406, 8.548], [2.544, 7.296, 10.791], [7.486, 5.762, 8.782], [6.693, 7.176, 8.669], [5.198, 10.013, 6.145], [8.255, 0.316, 9.933], [8.448, 8.192, 6.581], [7.967, 5.253, 10.272], [0.036, 8.535, 12.817], [10.499, 6.681, 6.181], [5.989, 3.708, 5.458], [3.178, 2.717, 11.0], [0.329, 8.377, 10.088], [3.377, 1.341, 7.398], [6.999, 0.662, 10.882], [1.363, 6.176, 6.92], [7.305, 1.869, 12.03], [5.959, 2.256, 6.208], [7.394, 1.125, 13.477], [1.162, 3.162, 7.284], [6.44, 9.789, 7.166], [9.166, 4.974, 12.62], [1.166, 6.964, 10.025], [9.428, 10.282, 11.116], [8.837, 1.728, 7.428], [5.156, 6.067, 6.088], [8.263, 9.516, 8.984], [6.666, 4.734, 7.828], [5.213, 7.354, 9.286], [9.509, 4.851, 14.233], [4.788, 8.552, 5.542], [4.976, 0.218, 14.386], [4.98, 5.951, 10.022], [4.737, 2.256, 7.308], [7.597, 9.747, 15.093], [1.644, 3.34, 8.839], [6.424, 5.077, 6.234], [6.586, 0.423, 14.726], [1.897, 6.907, 13.815], [2.162, 1.867, 16.555], [0.28, 4.009, 14.844], [8.926, 6.031, 8.099], [8.643, 1.626, 9.036], [3.774, 10.405, 6.814], [3.521, 7.006, 13.954], [9.124, 5.853, 11.265], [4.245, 7.67, 8.045], [7.83, 5.786, 5.733], [4.901, 8.564, 10.337], [1.404, 4.589, 6.597], [3.942, 7.468, 15.451], [0.464, 7.589, 14.094], [8.938, 6.659, 6.588], [8.978, 0.225, 6.816], [6.058, 2.827, 11.972], [2.813, 1.052, 8.895], [0.186, 5.881, 10.77], [2.145, 2.195, 9.9], [0.762, 1.633, 10.583], [3.599, 8.471, 11.34], [8.721, 7.474, 11.392], [8.029, 9.513, 7.374], [5.708, 9.575, 17.012], [9.508, 1.616, 22.248], [4.26, 9.449, 21.146], [0.762, 8.01, 22.671], [6.009, 1.614, 22.248], [0.656, 3.297, 16.709], [9.508, 6.865, 22.246], [2.242, 7.474, 17.942], [2.51, 8.332, 20.854], [7.758, 9.452, 21.15], [2.51, 6.862, 22.244], [2.7, 9.957, 16.883], [0.756, 5.569, 22.613], [0.759, 4.198, 21.145], [9.271, 5.693, 18.563], [7.754, 5.572, 22.62], [2.343, 0.778, 18.502], [0.897, 9.82, 18.989], [7.76, 2.764, 22.674], [9.656, 9.966, 17.079], [6.01, 3.084, 20.858], [7.76, 9.767, 19.013], [7.76, 8.013, 22.674], [4.259, 8.01, 22.672], [7.758, 4.202, 21.148], [9.861, 6.465, 14.527], [4.072, 8.427, 17.279], [6.033, 0.349, 18.551], [7.582, 1.737, 18.261], [2.509, 3.082, 20.853], [4.257, 2.761, 22.672], [4.06, 1.227, 15.973], [7.754, 0.322, 22.622], [9.497, 0.363, 20.663], [9.513, 1.976, 16.451], [5.966, 4.351, 16.734], [0.762, 2.76, 22.672], [2.505, 0.358, 20.662], [2.65, 5.592, 18.538], [9.97, 7.292, 17.657], [4.234, 9.604, 19.076], [4.241, 4.627, 15.657], [2.538, 4.666, 16.707], [0.29, 1.039, 13.199], [8.166, 4.164, 14.864], [0.76, 9.448, 21.146], [9.508, 8.336, 20.858], [6.004, 0.361, 20.662], [0.756, 0.319, 22.615], [4.259, 4.199, 21.145], [2.506, 5.608, 20.661], [0.635, 1.907, 18.572], [4.078, 2.879, 14.93], [6.01, 6.862, 22.247], [6.003, 5.611, 20.66], [6.034, 5.345, 18.561], [6.405, 1.597, 15.904], [7.475, 6.662, 18.163], [4.26, 0.319, 22.618], [0.813, 4.729, 18.851], [6.01, 8.335, 20.859], [4.352, 1.481, 17.965], [9.497, 5.612, 20.661], [7.784, 3.142, 16.561], [9.374, 0.793, 18.49], [9.509, 3.086, 20.858], [2.509, 1.613, 22.245], [0.759, 8.68, 17.268], [4.259, 5.568, 22.617], [9.392, 4.374, 17.133], [7.721, 4.288, 19.07], [0.575, 8.694, 15.259], [4.208, 4.37, 19.08], [3.02, 9.905, 11.62], [4.598, 4.507, 11.518], [8.879, 2.223, 11.681], [4.58, 6.612, 17.966], [4.24, 1.077, 12.163], [9.709, 0.19, 14.872], [7.88, 8.509, 16.971]]}, "structure_after_r2SCAN": {"cell_angstrom": [10.5, 10.5, 28.0], "elements": "Si O O O O O O Si O Si O O Si O Si Si O O O O O O O Si O Si Si Si O Si O O Si O Si O O O Si Si O O O O O O Si Si O O O O O O Si Si O O O O O Si Si O O O O Si O Si O Si O Hf Hf O Hf Hf Hf O O Hf Hf O O Hf Hf O Hf O O O O O O O Hf O Hf Hf O O O Hf O O O O O O Hf O O Hf O O O Hf O O O Hf O O O Hf O Hf O O O O O O O Hf Hf O Hf Hf O O O O O O Ca O O Ca Ca Ca", "tags": "00010101010100010110011010101001110000010110100111100011001011001011111012222121222122121121212221111221221122111111122222211221112121211221211111111111", "positions_angstrom": [[4.192, 7.309, 6.448], [10.113, 2.678, 7.124], [5.676, 0.878, 5.326], [4.104, 8.027, 12.732], [7.445, 2.252, 6.831], [4.063, 5.744, 13.945], [2.158, 2.069, 6.602], [9.854, 8.693, 11.294], [2.629, 6.923, 6.22], [10.248, 1.387, 11.754], [1.363, 6.406, 8.548], [2.532, 7.335, 10.774], [7.486, 5.762, 8.782], [6.693, 7.176, 8.669], [5.198, 10.013, 6.145], [8.233, 0.329, 9.921], [8.448, 8.192, 6.581], [7.967, 5.274, 10.268], [0.01, 8.643, 12.752], [10.499, 6.681, 6.181], [5.989, 3.708, 5.458], [3.197, 2.725, 10.978], [0.326, 8.433, 10.04], [3.377, 1.341, 7.398], [6.99, 0.722, 10.883], [1.363, 6.176, 6.92], [7.323, 2.007, 11.965], [5.959, 2.256, 6.208], [7.382, 1.347, 13.453], [1.162, 3.162, 7.284], [6.44, 9.789, 7.166], [9.129, 5.091, 12.601], [1.155, 7.016, 10.0], [9.412, 10.344, 11.087], [8.837, 1.728, 7.428], [5.156, 6.067, 6.088], [8.263, 9.516, 8.984], [6.666, 4.734, 7.828], [5.213, 7.354, 9.286], [9.423, 5.058, 14.208], [4.788, 8.552, 5.542], [4.892, 0.51, 14.278], [4.966, 5.966, 10.036], [4.737, 2.256, 7.308], [7.453, 9.975, 15.058], [1.644, 3.34, 8.839], [6.424, 5.077, 6.234], [6.486, 0.681, 14.674], [1.835, 7.118, 13.864], [2.003, 2.131, 16.523], [0.171, 4.205, 14.824], [8.926, 6.031, 8.099], [8.643, 1.626, 9.036], [3.774, 10.405, 6.814], [3.454, 7.28, 13.98], [9.106, 5.934, 11.232], [4.245, 7.67, 8.045], [7.83, 5.786, 5.733], [4.908, 8.586, 10.32], [1.404, 4.589, 6.597], [3.829, 7.89, 15.428], [0.386, 7.787, 14.089], [8.938, 6.659, 6.588], [8.978, 0.225, 6.816], [6.07, 2.947, 11.845], [2.813, 1.052, 8.895], [0.176, 5.954, 10.77], [2.151, 2.196, 9.894], [0.766, 1.65, 10.566], [3.56, 8.551, 11.266], [8.696, 7.55, 11.326], [8.029, 9.513, 7.374], [5.554, 9.919, 16.997], [9.346, 2.018, 22.221], [4.098, 9.851, 21.12], [0.599, 8.412, 22.645], [5.847, 2.016, 22.222], [0.527, 3.578, 16.704], [9.346, 7.267, 22.22], [2.104, 7.816, 17.96], [2.348, 8.734, 20.828], [7.596, 9.854, 21.124], [2.348, 7.264, 22.217], [2.552, 10.251, 16.827], [0.594, 5.971, 22.587], [0.597, 4.6, 21.119], [9.129, 5.998, 18.528], [7.592, 5.974, 22.594], [2.209, 1.094, 18.452], [0.746, 10.168, 18.949], [7.598, 3.166, 22.648], [9.516, 10.262, 17.051], [5.847, 3.486, 20.832], [7.605, 10.122, 18.982], [7.598, 8.415, 22.648], [4.096, 8.412, 22.646], [7.596, 4.604, 21.122], [9.777, 6.664, 14.49], [3.931, 8.746, 17.273], [5.889, 0.71, 18.514], [7.433, 2.08, 18.247], [2.347, 3.484, 20.827], [4.095, 3.163, 22.646], [3.888, 1.445, 15.886], [7.592, 0.724, 22.596], [9.335, 0.764, 20.637], [9.368, 2.244, 16.447], [5.846, 4.62, 16.738], [0.6, 3.162, 22.645], [2.343, 0.76, 20.635], [2.482, 5.925, 18.516], [9.831, 7.591, 17.611], [4.051, 9.992, 19.046], [4.095, 4.862, 15.711], [2.352, 4.946, 16.719], [0.257, 1.128, 13.184], [8.052, 4.434, 14.832], [0.598, 9.85, 21.12], [9.346, 8.738, 20.832], [5.842, 0.763, 20.636], [0.594, 0.721, 22.589], [4.097, 4.601, 21.119], [2.344, 6.01, 20.635], [0.5, 2.249, 18.551], [3.94, 3.15, 14.943], [5.847, 7.264, 22.221], [5.841, 6.013, 20.634], [5.891, 5.667, 18.533], [6.327, 1.861, 15.84], [7.324, 6.972, 18.116], [4.098, 0.721, 22.592], [0.645, 5.086, 18.882], [5.848, 8.737, 20.833], [4.217, 1.806, 17.85], [9.335, 6.014, 20.635], [7.644, 3.421, 16.514], [9.24, 1.122, 18.441], [9.347, 3.488, 20.832], [2.347, 2.014, 22.219], [0.608, 8.985, 17.233], [4.097, 5.97, 22.59], [9.259, 4.649, 17.124], [7.572, 4.636, 19.062], [0.425, 8.927, 15.226], [4.048, 4.717, 19.061], [2.97, 9.994, 11.438], [4.519, 4.561, 11.546], [8.896, 2.312, 11.62], [4.419, 6.894, 17.874], [4.412, 1.032, 11.859], [9.55, 0.457, 14.848], [7.728, 8.818, 16.96]]}, "run_times": ["melt and quench of 2 cells with the learned potential PET-MAD, 64 runs (152 atoms): 1,801 to 5,402 s each on 4 vCPUs (AMD EPYC, Intel Xeon).", "r²SCAN relaxation, 128 runs (152 atoms): 85 to 883 s each on 16 vCPUs (AMD EPYC, Intel Xeon).", "HSE06 single point, 4 runs (152 atoms): 352 to 643 s each on 16 vCPUs (AMD EPYC, Intel Xeon)."]}